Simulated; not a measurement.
{"formula": "Ca2MgPd2", "space_group": "P4/mbm", "property": "relaxed structure and formation energy", "method": {"name": "r²SCAN", "program": "dft", "known_error": "On alloys and other crystals with few anions or none in our tests, it missed measured formation enthalpies by 0.05 eV per atom and volumes by 1.5% on average. Its competing phases and elements may have used any of our builds. Put on one zero, their energies agreed within 0.13 meV per atom in nine of ten, but about one magnetic run in fifty ended in another state."}, "notes": ["A learned potential took the relaxation's first steps, and DFT finished it. No distortion of lower symmetry was looked for, except any that an order of spins or orbitals brings, so the crystal may be unstable against one.", "The hull is built from a list of measured and predicted phases of these elements, in the same method. Most of those were relaxed by a learned potential and then loosely by DFT, which in a few left the potential's cell as it was.", "In our tests the cohesive energies of 22 transition metals missed by 0.4 eV per atom on average, and a compound carries its elements' errors in proportion.", "The states at the Fermi level are averaged over about 0.1 eV.", "The formation energy is relative to fcc Ca, hcp Mg and fcc Pd (ferromagnetic in r²SCAN, unlike the real metal; the moments lower that metal by about 10 meV per Pd atom)."], "structure": {"cell": {"a": 7.449, "c": 4.101}, "sites": [["Ca", "4g", 0.1667, 0.6667, 0], ["Mg", "2b", 0, 0, 0.5], ["Pd", "4h", 0.3662, 0.8662, 0.5]], "relaxed_in": "r²SCAN", "before_relaxation": {"source": "a calculated one from the Open Quantum Materials Database", "space_group": "P4/mbm", "cell": {"a": 7.435, "c": 4.153}, "sites": [["Ca", "4g", 0.1664, 0.6664, 0], ["Mg", "2b", 0, 0, 0.5], ["Pd", "4h", 0.3651, 0.8651, 0.5]]}}, "values": {"formation_energy_eV_per_atom": -0.593, "energy_above_hull_meV_per_atom": 65, "cohesive_energy_eV_per_atom": 3.41, "band_gap_eV": 0.0, "states_at_fermi_level_per_eV_per_atom": 0.4, "unenhanced_sommerfeld_coefficient_mJ_per_K2_per_mol_of_atoms": 0.95, "density_g_per_cm3": 4.63, "volume_Å3_per_atom": 22.76, "magnetic_order": "none", "dimensions_of_bonding": 3, "is_polar": false, "nearest_neighbours_Å": {"Pd–Pd": 2.82, "Mg–Pd": 2.9, "Ca–Pd": 2.94}, "neighbours": {"Ca": "6 Pd (2 at 2.94 and 4 at 3.05 Å) and 4 Mg at 3.45 Å", "Mg": "4 Pd at 2.90 Å and 8 Ca at 3.45 Å [distorted cuboctahedron]", "Pd": "1 Pd at 2.82 Å, 2 Mg at 2.90 Å and 6 Ca (2 at 2.94 and 4 at 3.05 Å)"}, "shortest_distances_of_other_pairs_Å": {"Ca–Ca": 3.51}, "lowest_mixture_of_other_formulas": [{"formula": "Ca3MgPd3", "space_group": "Cmcm", "share_of_atoms": 0.7, "formation_energy_eV_per_atom": -0.665, "structure_is_from": "Alexandria"}, {"formula": "CaMgPd", "space_group": "Pnma", "share_of_atoms": 0.3, "formation_energy_eV_per_atom": -0.6, "structure_is_from": "the Materials Project"}], "energy_above_that_mixture_meV_per_atom": 53}, "notes_on_the_results": {"notes": ["The crystal lies 65 meV per atom above another structure of this formula, one from the Materials Project in space group Immm. That structure has a formation energy of −0.658 eV per atom and 22.6 Å³ per atom, and is listed with 5 atoms in its primitive cell. On its own mesh of k-points, that structure's gap is zero in r²SCAN. The Materials Project or the COD lists a sample in that space group.", "No lower state came from starting with parallel or opposed spins. The first, coarse run had moments, which died in the relaxation."]}, "run_times": {"relaxation_and_ground_state": ["The learned potential PET-MAD, first guess at the structure, which DFT may not use (10 atoms): 16 s on 4 vCPUs (AMD EPYC).", "r²SCAN single point, 9 runs (10 atoms): from 14 s (160 k-points, light settings) to 52 s (160 k-points, spin-polarised, light settings) on 4 vCPUs (Intel Xeon), summing to 4.5 min.", "r²SCAN single point, 3 runs (20 atoms, 96 k-points, spin-polarised, light settings): 10 to 12 s each on 16 vCPUs (Intel Xeon), summing to 34 s.", "r²SCAN relaxation, 3 runs (10 atoms): from 12 s (384 k-points, 5 steps) to 29 s (160 k-points, spin-polarised, 6 steps) on 16 vCPUs (Intel Xeon), summing to 68 s.", "r²SCAN single point with band energies (10 atoms, 192 k-points, bands at 119 k-points): 18 s on 16 vCPUs (Intel Xeon).", "Together these used 51 vCPU-minutes."]}}